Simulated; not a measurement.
{"formula": "TlCaVS4", "space_group": "P2_1/m", "property": "relaxed structure and formation energy", "method": {"name": "r²SCAN+rVV10", "program": "our DFT code"}, "notes": ["A learned potential took the relaxation's first steps, and DFT finished it. No distortion of lower symmetry was looked for, except any that an order of spins or orbitals brings, so the crystal may be unstable against one.", "The values with spin–orbit coupling rest on a further run, with no atom moved. All the others leave it out. In our tests on six compounds, our DFT code and VASP differed by 0.01 eV per atom on average in the coupling's effect on the formation energy.", "The hull is built from a list of measured and predicted phases of these elements, in the same method. Most of those were relaxed by a learned potential and then loosely by DFT, which in a few left the potential's cell as it was.", "In our tests the cohesive energies of 22 transition metals missed by 0.4 eV per atom on average, and a compound carries its elements' errors in proportion.", "Without spin–orbit coupling, which lowers free atoms of Tl, Pb, Bi and Po, the cohesive energy is too high.", "A label such as S1 counts that element's sites, in the structure's order.", "The formation energy is relative to hcp Tl, fcc Ca, bcc V and orthorhombic S₈.", "Our list of phases has no other structure of this formula, so none was compared.", "The gap in r²SCAN+rVV10 is typically 20 to 30% too narrow, by our tests."], "values": {"formation_energy_eV_per_atom": -1.255, "energy_above_hull_meV_per_atom": 37, "cohesive_energy_eV_per_atom": 4.37, "band_gap_eV": 1.57, "gap_is_direct": false, "least_direct_gap_eV": 1.61, "density_g_per_cm3": 4.05, "volume_Å3_per_atom": 24.82, "magnetic_order": "none", "formation_energy_with_spin_orbit_eV_per_atom": -1.23, "band_gap_with_spin_orbit_eV": 1.57, "least_direct_gap_with_spin_orbit_eV": 1.6, "dimensions_of_bonding": 3, "is_polar": false, "nearest_neighbours_Å": {"V–S": 2.13, "Ca–S": 2.85, "Tl–S": 3.19}, "neighbours": {"Tl": "8 S at 3.19 to 3.43 Å", "Ca": "8 S (6 at 2.85 to 2.96 and 2 at 3.45 Å) and 2 V at 3.41 and 3.45 Å [1 more S at 3.94 Å]", "V": "4 S (1 at 2.13 and 3 at 2.14 Å) [VS₄ tetrahedron, angles 103 to 111°]", "S1": "1 V at 2.13 Å, 3 Ca (1 at 2.86 and 2 at 3.45 Å) and 1 Tl at 3.19 Å", "S2": "1 V at 2.14 Å, 1 Ca at 2.85 Å and 3 Tl (1 at 3.25 and 2 at 3.43 Å)", "S3": "1 V at 2.14 Å, 2 Ca at 2.89 and 2.96 Å and 2 Tl at 3.29 and 3.33 Å"}, "shortest_distances_of_other_pairs_Å": {"Tl–V": 3.78}, "lowest_mixture_of_other_formulas": [{"formula": "Tl3VS4", "space_group": "I-43m", "share_of_atoms": 0.381, "formation_energy_eV_per_atom": -0.722, "structure_is_from": "the Materials Project"}, {"formula": "CaS", "space_group": "Fm-3m", "share_of_atoms": 0.286, "formation_energy_eV_per_atom": -2.485, "structure_is_from": "the Materials Project"}, {"formula": "VS4", "space_group": "C2/c", "share_of_atoms": 0.179, "formation_energy_eV_per_atom": -0.661, "structure_is_from": "the Materials Project"}, {"formula": "V5S8", "space_group": "C2/m", "share_of_atoms": 0.155, "formation_energy_eV_per_atom": -1.218, "structure_is_from": "the Materials Project"}], "energy_above_that_mixture_meV_per_atom": 37}, "structure": {"cell": {"a": 6.504, "b": 6.562, "c": 8.555, "beta": 107.92}, "sites": [["Tl", "2e", 0.2289, 0.25, 0.4342], ["Ca", "2e", 0.2676, 0.25, 0.9509], ["V", "2e", 0.7106, 0.25, 0.8183], ["S", "2e", 0.9024, 0.25, 0.0697], ["S", "2e", 0.9074, 0.25, 0.6587], ["S", "4f", 0.5049, 0.0059, 0.2289]], "relaxed_in": "r²SCAN+rVV10", "before_relaxation": {"source": "a calculated one from the Alexandria database", "space_group": "P2_1/m", "cell": {"a": 6.608, "b": 6.671, "c": 8.705, "beta": 107.14}, "sites": [["Tl", "2e", 0.2365, 0.25, 0.433], ["Ca", "2e", 0.2691, 0.25, 0.9509], ["V", "2e", 0.7179, 0.25, 0.8239], ["S", "2e", 0.9057, 0.25, 0.0703], ["S", "2e", 0.9152, 0.25, 0.6662], ["S", "4f", 0.4953, 0.0041, 0.2221]]}}, "notes_on_the_results": {"notes": ["Through its 8 S, Tl shares faces with 2 Ca, edges with 4 Tl, 2 Ca and 3 V, and corners with 2 Tl, 4 Ca and 2 V. Through its 8 S, Ca shares faces with 2 Tl, edges with 2 Tl, 4 Ca and 4 V, and corners with 4 Tl and 2 Ca. Through its 4 S, V shares edges with 3 Tl and 4 Ca, and corners with 2 Tl.", "No moments survive from a start with parallel spins.", "The band gap is indirect, from a point near k = (0.24, 0, −0.03) to Γ. At their nearest, the two edges' k-points lie 0.24 Å⁻¹ apart. The least direct gap lies at Γ. Here k is in the reciprocal axes of the conventional cell."], "on_the_method": {"known_error": "On compounds with a large volume per atom in our tests, it missed measured formation enthalpies by 0.06 eV per atom and volumes by 1.7% on average. Its competing phases and elements may have used any of our builds. Put on one zero, their energies agreed within 0.13 meV per atom in nine of ten, but about one magnetic run in fifty ended in another state."}}, "run_times": {"relaxation_and_ground_state": ["The learned potential PET-OMat, first guess at the structure, which DFT may not use (14 atoms): 7 s on 4 vCPUs (Intel Xeon).", "Our DFT code, r²SCAN+rVV10 single point, 2 runs (14 atoms): 13 s (3×3×3 k-mesh) and 32 s (24 k-points, spin-polarised) on 4 vCPUs (Intel Xeon).", "Our DFT code, r²SCAN+rVV10 relaxation, 2 runs (14 atoms): 15 s (24 k-points, 7 steps) and 20 s (120 k-points, 2 steps) on 16 vCPUs (Intel Xeon).", "Our DFT code, r²SCAN+rVV10 single point with band energies, 2 runs (14 atoms, 30 k-points): 4 s (bands at 25 k-points) and 9 s (bands at 76 k-points) on 16 vCPUs (Intel Xeon).", "Our DFT code, r²SCAN+rVV10+SOC single point with band energies (14 atoms, 3×3×3 k-mesh, bands at 14 k-points): 14 s on 16 vCPUs (Intel Xeon).", "Together these used 20 vCPU-minutes."]}}